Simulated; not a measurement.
{"formula": "BaSr3Mn4O12", "space_group": "P-6m2", "property": "band gap", "method": {"name": "HSE06, without phonons or spin–orbit coupling", "program": "dft", "known_error": "In our tests on 44 magnetic insulators of 3d metals, HSE06 missed the measured gap, mostly an edge of absorption, by 0.7 eV on average, and was usually too wide."}, "notes": ["Excitations within a partly filled d shell can absorb light far below this gap.", "The remaining notes are on the crystal's structure and ground state.", "r²SCAN+U can choose the wrong magnetic order, or give one to a crystal that really has none."], "structure": {"cell": {"a": 5.499, "c": 9.136}, "sites": [["Ba", "1a", 0, 0, 0], ["Sr", "1d", "1/3", "2/3", 0.5], ["Sr", "2i", "2/3", "1/3", 0.2611], ["Mn", "2g", 0, 0, 0.3635], ["Mn", "2h", "1/3", "2/3", 0.1377], ["O", "3j", 0.4827, 0.5173, 0], ["O", "3k", 0.8486, 0.1514, 0.5], ["O", "6n", 0.1684, 0.8316, 0.2546]], "relaxed_in": "r²SCAN+U (U = 1.7 eV on Mn)", "starting_structure": "a calculated one from the Materials Project"}, "values": {"band_gap_eV": 3.48, "gap_type": "direct", "valence_top_at": "Γ", "conduction_bottom_at": "Γ", "least_direct_gap_eV": 3.48, "sizes_of_the_largest_moments_within_atomic_spheres_μB": {"Mn": 2.58}}, "ground_state": {"method": "r²SCAN+U", "program": "dft", "energy_above_hull_meV_per_atom": 15, "band_gap_eV": 2.31, "magnetic_order": "antiferromagnetic"}, "run_times": {"this_property": ["HSE06 single point with band energies (20 atoms, 48 k-points, bands at 5 k-points, spin-polarised): 1.8 min on 16 vCPUs (AMD EPYC)."]}}